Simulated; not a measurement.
{"material": "amorphous SiO₂/largely crystalline HfO₂ with an oxide layer of 75% Ti and 25% W", "family": "dipole layers between amorphous silica and largely crystalline hafnia", "design": {"dopant": "W", "codopant": "Ti", "share": 75}, "added_cations_1e14_per_cm2": {"Ti": 5.44, "W": 1.81}, "method": "Learned potentials made this structure. NEP89 quenched the two films, and PET-MAD relaxed them, and then, with every mass set to 25 u, melted the middle of the stack at 5000 K, held it at 3200 K for 4.5 ps, cooled it to 1400 K in 9 ps and then to 100 K, and relaxed it. r²SCAN at 500 eV (PAW, Γ point, dipole correction) then relaxed it for up to 12 steps, towards 0.12 eV/Å. Atoms tagged 0 stayed where the potentials put them, and those tagged 2 moved as one body. The undoped stacks' and crystalline oxides' values were calculated beforehand in the DFT code, with the same PAW files. A threshold shift is the vacuum step of a blank, which is the same stack with a layer of HfO₂, less this stack's.", "check_against_measurements": "This method missed its check: for six elements, differences between mean shifts were 0.32 V off, where 0.25 was allowed and predicting no change gives 0.44. That supports a large change's direction, and not its size. The other quantities are unchecked. Measured with Ti alone, in other stacks: about +0.25 V for 1 nm of its oxide (Maeng et al., Applied Physics Letters 96, 082905, 2010). No measured shift was compared for W.", "limits": "There is no silicon channel, gate metal or fixed charge, and the layer was put at the interface by hand. The potentials have no explicit long-range electrostatics. PET-MAD's energies favour large dipoles more than r²SCAN's do, so it probably exaggerates differences between layers. The slab's free faces can set its gap. The melt's height is fixed by an assumed volume for each oxide, which the added thickness mostly repeats.", "note": "This is one small glass. Its step scatters from glass to glass by 0.6 to 1.2 V, depending on the layer, so only the mean of many is a prediction. A state's shares are as the DFT code divides it among the atoms, and another division would give other shares.", "zero_of_the_shifts": "The blank only adds HfO₂ to HfO₂, which should shift nothing, yet its vacuum step lies 0.26 ± 0.05 V from that of the stack with no layer, for an unknown cause. So the zero of these shifts is unsure by about that much, and those from the blank were mostly more negative than the measured ones. This layer's mean shift is negative from the blank and positive from the stack with no layer, so the calculation doesn't show which way it moves a threshold.", "threshold_shift_of_all_cells_V": {"mean": -0.244, "standard_error": 0.078, "cells": 125, "mean_from_the_stack_with_no_layer": 0.011}, "r2SCAN": {"vacuum_step_hafnia_less_silica_eV": -1.596, "slab_gap_eV": 3.294, "highest_filled_state_shares": {"Si": 0.0, "O": 0.95, "Hf": 0.05, "Ti": 0.0, "W": 0.0}, "lowest_empty_state_shares": {"Si": 0.0, "O": 0.32, "Hf": 0.06, "Ti": 0.22, "W": 0.39}, "threshold_shift_V": 0.116, "largest_force_left_eV_per_angstrom": 0.385, "dopants": {"Ti": {"effective_coordination_number": 4.45, "oxygen_bond_angstrom": 1.868, "share_of_its_oxygens_on_Si": 0.18, "share_of_its_oxygens_on_Hf": 0.55}, "W": {"effective_coordination_number": 5.01, "oxygen_bond_angstrom": 1.866, "share_of_its_oxygens_on_Si": 0.09, "share_of_its_oxygens_on_Hf": 0.64}}, "Si_O_Si_bridges": 45, "oxygens_on_one_Si": 6, "O_O_bonds": 0}, "structure_from_the_learned_potentials": {"cell_angstrom": [10.5, 10.5, 29.0], "elements": "Si O Si O O O O O O Si O O Si O O O Si O O O Si O O O Si O O O O O Si O Si Si Si Si Si Si O O O O O Si Si O O O Si O O Si O Si Si O O Si O Si O O O O Si O O O O O Si O O Hf O O O O O O O O Hf Hf O Hf O O Hf O O O O O O O O O Hf Hf Hf Hf Hf Hf Hf O Hf O O O O O Hf Hf Hf Hf O O O Hf O O O Hf O O O Hf O O O O O Hf Hf O O O O Hf O Hf O O O O O O O O Ti O O O Ti O O Ti O W O Ti O O Ti Ti O O O W", "tags": "00101001100001000111111100000101000011100011011011010110011001000110111021122122111211212121211222121211122111121121221122221122221212211212122111111111111111111111111111", "positions_angstrom": [[4.132, 8.754, 5.731], [2.688, 8.373, 5.029], [0.901, 10.481, 11.292], [7.721, 10.191, 6.092], [7.738, 8.312, 12.419], [3.812, 10.216, 6.339], [1.936, 1.716, 5.849], [4.084, 2.505, 10.068], [3.83, 8.792, 11.938], [5.612, 3.394, 6.443], [0.353, 2.418, 7.939], [10.269, 0.332, 6.445], [8.254, 7.881, 8.266], [9.341, 3.084, 10.063], [8.756, 3.938, 7.701], [3.432, 5.638, 8.149], [9.342, 2.672, 8.532], [2.122, 0.648, 10.45], [1.941, 6.983, 12.422], [6.54, 2.697, 10.563], [3.464, 7.424, 12.799], [5.249, 4.955, 10.162], [8.338, 2.312, 12.352], [1.399, 6.507, 9.888], [0.407, 1.832, 6.401], [3.043, 1.366, 8.119], [9.001, 9.326, 8.249], [4.945, 4.82, 6.019], [0.233, 7.231, 5.35], [0.804, 8.899, 11.027], [9.237, 6.753, 5.789], [3.364, 8.068, 9.426], [8.638, 3.799, 6.074], [2.546, 6.866, 8.774], [3.883, 5.871, 6.594], [1.753, 7.31, 5.876], [0.86, 7.281, 11.242], [6.772, 1.958, 11.996], [4.532, 10.324, 9.877], [9.83, 2.774, 5.574], [2.514, 5.866, 5.699], [5.71, 3.415, 8.047], [0.504, 2.81, 12.065], [1.278, 1.989, 13.251], [7.04, 8.724, 5.873], [5.674, 2.243, 13.157], [1.142, 0.399, 12.858], [8.46, 1.379, 8.055], [5.387, 3.41, 9.667], [9.989, 0.701, 10.899], [4.424, 7.41, 6.619], [8.279, 7.17, 11.396], [5.634, 8.903, 5.069], [5.652, 6.196, 11.126], [9.642, 2.23, 11.391], [9.16, 6.843, 7.412], [8.917, 5.226, 5.361], [3.455, 1.066, 9.647], [8.192, 7.468, 9.797], [3.354, 1.25, 6.55], [6.888, 8.104, 7.394], [9.856, 6.798, 11.659], [7.098, 3.296, 5.778], [4.581, 2.198, 6.039], [8.854, 0.055, 7.205], [2.832, 2.314, 13.499], [6.719, 0.321, 11.865], [1.863, 7.658, 7.496], [7.192, 5.956, 11.605], [4.546, 6.289, 12.32], [4.395, 8.784, 10.404], [8.114, 7.74, 5.126], [9.239, 1.53, 23.917], [6.792, 4.773, 18.892], [8.172, 5.096, 20.36], [6.43, 1.528, 23.967], [9.24, 5.033, 23.914], [2.898, 8.494, 20.25], [1.5, 3.279, 22.155], [3.995, 8.529, 23.918], [8.104, 8.52, 20.217], [0.132, 6.685, 18.06], [7.085, 8.897, 18.467], [0.034, 10.277, 23.543], [0.226, 5.152, 20.131], [4.048, 3.341, 19.843], [3.99, 1.535, 23.913], [5.337, 4.997, 20.308], [7.867, 1.53, 22.444], [5.721, 2.916, 18.773], [4.031, 6.778, 21.958], [8.671, 10.385, 18.388], [9.246, 8.531, 23.917], [8.227, 3.364, 18.494], [5.214, 5.913, 18.059], [3.987, 5.033, 23.918], [6.429, 5.028, 23.968], [4.025, 3.286, 21.958], [8.608, 6.427, 16.475], [5.284, 6.779, 23.544], [9.95, 10.474, 19.917], [2.618, 5.031, 22.442], [9.679, 3.296, 19.902], [9.434, 6.862, 19.847], [4.194, 6.666, 19.812], [6.75, 3.28, 22.154], [0.037, 6.78, 23.539], [9.591, 4.792, 15.793], [0.195, 8.487, 19.968], [0.333, 1.724, 20.086], [0.288, 3.807, 18.047], [9.276, 3.278, 21.96], [3.856, 9.097, 15.767], [7.27, 1.546, 18.421], [7.867, 5.03, 22.443], [4.207, 10.097, 19.74], [9.279, 10.278, 21.96], [1.18, 5.03, 23.965], [7.886, 6.729, 18.383], [1.641, 8.382, 18.444], [1.18, 1.528, 23.971], [6.436, 8.531, 23.969], [6.753, 10.279, 22.152], [5.279, 3.28, 23.541], [7.09, 6.672, 15.13], [0.888, 10.293, 18.31], [6.755, 6.781, 22.157], [5.287, 10.278, 23.542], [1.503, 10.28, 22.155], [4.029, 10.276, 21.961], [6.087, 0.107, 19.27], [9.28, 6.781, 21.957], [1.884, 8.699, 16.413], [2.622, 8.531, 22.444], [2.616, 1.53, 22.444], [3.392, 1.464, 20.168], [2.694, 6.62, 18.394], [1.506, 6.781, 22.15], [10.406, 10.421, 15.717], [0.03, 3.278, 23.544], [2.753, 4.984, 20.312], [7.871, 8.53, 22.445], [1.186, 8.528, 23.967], [5.428, 8.221, 19.532], [3.648, 7.726, 14.358], [3.005, 3.898, 18.152], [5.427, 8.016, 16.655], [3.522, 9.701, 17.931], [8.055, 10.314, 14.369], [1.651, 4.435, 15.803], [2.992, 3.453, 16.372], [4.371, 5.21, 15.562], [1.655, 2.086, 16.664], [6.918, 0.328, 16.824], [8.578, 10.3, 16.095], [4.454, 2.46, 15.728], [2.959, 0.293, 15.273], [4.339, 1.477, 14.264], [0.324, 2.452, 14.505], [0.005, 3.234, 16.158], [8.418, 8.5, 16.633], [6.827, 9.695, 13.252], [5.231, 10.112, 14.304], [9.229, 2.046, 16.568], [1.435, 0.117, 16.52], [1.446, 5.178, 18.722], [5.626, 7.704, 10.426], [8.247, 1.554, 20.298], [7.055, 4.991, 16.797], [5.646, 6.187, 16.23]]}, "structure_after_r2SCAN": {"cell_angstrom": [10.5, 10.5, 29.0], "elements": "Si O Si O O O O O O Si O O Si O O O Si O O O Si O O O Si O O O O O Si O Si Si Si Si Si Si O O O O O Si Si O O O Si O O Si O Si Si O O Si O Si O O O O Si O O O O O Si O O Hf O O O O O O O O Hf Hf O Hf O O Hf O O O O O O O O O Hf Hf Hf Hf Hf Hf Hf O Hf O O O O O Hf Hf Hf Hf O O O Hf O O O Hf O O O Hf O O O O O Hf Hf O O O O Hf O Hf O O O O O O O O Ti O O O Ti O O Ti O W O Ti O O Ti Ti O O O W", "tags": "00101001100001000111111100000101000011100011011011010110011001000110111021122122111211212121211222121211122111121121221122221122221212211212122111111111111111111111111111", "positions_angstrom": [[4.132, 8.754, 5.731], [2.688, 8.373, 5.029], [1.107, 10.478, 11.384], [7.721, 10.191, 6.092], [7.865, 8.235, 12.351], [3.812, 10.216, 6.339], [1.936, 1.716, 5.849], [4.282, 2.39, 10.082], [3.934, 8.764, 11.858], [5.612, 3.394, 6.443], [0.353, 2.418, 7.939], [10.269, 0.332, 6.445], [8.254, 7.881, 8.266], [9.563, 3.1, 10.053], [8.756, 3.938, 7.701], [3.432, 5.638, 8.149], [9.342, 2.672, 8.532], [2.324, 0.564, 10.491], [2.048, 6.948, 12.42], [6.805, 2.705, 10.415], [3.578, 7.408, 12.726], [5.325, 4.881, 10.175], [8.643, 2.445, 12.329], [1.423, 6.519, 9.9], [0.407, 1.832, 6.401], [3.043, 1.366, 8.119], [9.001, 9.326, 8.249], [4.945, 4.82, 6.019], [0.233, 7.231, 5.35], [0.895, 8.9, 11.15], [9.237, 6.753, 5.789], [3.398, 8.054, 9.399], [8.638, 3.799, 6.074], [2.546, 6.866, 8.774], [3.883, 5.871, 6.594], [1.753, 7.31, 5.876], [0.944, 7.275, 11.272], [7.155, 1.984, 11.828], [4.678, 10.256, 9.767], [9.83, 2.774, 5.574], [2.514, 5.866, 5.699], [5.71, 3.415, 8.047], [0.813, 2.854, 12.119], [1.715, 2.05, 13.236], [7.04, 8.724, 5.873], [6.047, 2.21, 12.964], [1.398, 0.461, 12.929], [8.46, 1.379, 8.055], [5.519, 3.359, 9.657], [10.237, 0.751, 10.969], [4.424, 7.41, 6.619], [8.385, 7.072, 11.353], [5.634, 8.903, 5.069], [5.741, 6.14, 11.091], [9.961, 2.305, 11.395], [9.16, 6.843, 7.412], [8.917, 5.226, 5.361], [3.592, 1.002, 9.604], [8.267, 7.414, 9.782], [3.354, 1.25, 6.55], [6.888, 8.104, 7.394], [9.953, 6.744, 11.667], [7.098, 3.296, 5.778], [4.581, 2.198, 6.039], [8.854, 0.055, 7.205], [3.32, 2.207, 13.25], [7.24, 0.353, 11.679], [1.863, 7.658, 7.496], [7.277, 5.891, 11.587], [4.641, 6.257, 12.283], [4.495, 8.732, 10.324], [8.114, 7.74, 5.126], [10.727, 1.735, 24.132], [8.216, 5.036, 19.122], [9.606, 5.349, 20.589], [7.918, 1.733, 24.182], [10.728, 5.238, 24.129], [4.311, 8.702, 20.486], [2.988, 3.484, 22.37], [5.483, 8.734, 24.133], [9.554, 8.676, 20.502], [1.671, 6.89, 18.43], [8.522, 9.028, 18.853], [1.522, 10.482, 23.758], [1.679, 5.321, 20.419], [5.476, 3.539, 20.008], [5.478, 1.74, 24.128], [6.74, 5.231, 20.465], [9.355, 1.735, 22.659], [7.13, 3.156, 18.928], [5.519, 6.983, 22.173], [9.894, 10.523, 18.568], [10.733, 8.736, 24.132], [9.6, 3.622, 18.804], [6.64, 6.295, 18.226], [5.475, 5.238, 24.133], [7.917, 5.233, 24.183], [5.512, 3.491, 22.173], [9.654, 6.578, 16.536], [6.772, 6.984, 23.758], [11.248, 10.707, 20.089], [4.106, 5.236, 22.657], [11.122, 3.504, 20.109], [10.927, 7.021, 20.08], [5.564, 6.899, 20.024], [8.238, 3.485, 22.369], [1.524, 6.984, 23.754], [10.893, 5.123, 16.016], [1.586, 8.755, 20.218], [1.734, 1.909, 20.249], [1.672, 4.11, 18.237], [10.764, 3.483, 22.175], [4.458, 9.041, 15.539], [8.712, 1.795, 18.485], [9.354, 5.235, 22.658], [5.575, 10.301, 19.841], [10.767, 10.483, 22.174], [2.668, 5.235, 24.18], [9.402, 6.904, 18.574], [2.996, 8.633, 18.702], [2.667, 1.733, 24.186], [7.924, 8.736, 24.184], [8.241, 10.484, 22.366], [6.767, 3.485, 23.756], [8.109, 6.67, 15.2], [2.058, 10.512, 18.435], [8.243, 6.986, 22.372], [6.775, 10.483, 23.757], [2.991, 10.485, 22.37], [5.517, 10.481, 22.175], [7.406, 0.309, 19.166], [10.767, 6.986, 22.172], [2.775, 8.878, 16.647], [4.11, 8.736, 22.658], [4.104, 1.735, 22.659], [4.834, 1.669, 20.364], [4.11, 6.859, 18.598], [2.994, 6.986, 22.364], [11.144, 10.547, 15.812], [1.518, 3.483, 23.759], [4.206, 5.199, 20.509], [9.359, 8.735, 22.66], [2.674, 8.733, 24.181], [6.815, 8.463, 19.801], [3.788, 7.765, 14.264], [4.374, 4.025, 18.328], [5.944, 7.844, 16.222], [4.716, 9.812, 18.139], [8.713, 10.187, 14.187], [2.937, 4.534, 15.888], [4.21, 3.52, 16.538], [5.612, 4.974, 15.822], [2.742, 2.21, 16.776], [8.294, 1.03, 16.641], [9.329, 10.321, 15.888], [5.222, 2.343, 15.561], [3.562, 0.311, 15.211], [4.794, 1.451, 14.091], [1.166, 2.696, 14.641], [1.258, 3.499, 16.344], [9.048, 8.661, 16.785], [7.337, 9.776, 13.115], [5.749, 10.085, 14.117], [10.571, 2.404, 17.045], [2.215, 0.284, 16.606], [2.864, 5.405, 18.965], [5.699, 7.621, 10.344], [9.663, 1.724, 20.474], [8.333, 5.163, 17.012], [6.723, 6.213, 16.355]]}, "run_times": ["melt and quench of 2 cells with the learned potential PET-MAD, 64 runs (170 atoms): 3,708 to 6,446 s each on 4 vCPUs (AMD EPYC).", "r²SCAN relaxation, 128 runs (170 atoms): 111 to 1,023 s each on 16 vCPUs (AMD EPYC, Intel Xeon).", "HSE06 single point, 4 runs (170 atoms): 633 to 946 s each on 16 vCPUs (AMD EPYC, Intel Xeon)."]}